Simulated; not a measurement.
{"formula": "ZrTiPd4", "space_group": "Cmcm", "property": "orbital make-up of the electronic states", "method": {"name": "r²SCAN, with Löwdin's projections of the states", "program": "our DFT code", "known_error": "In our tests on 61 crystals, our DFT code and VASP agreed within 0.05 eV on a centre and 1 point on a share nine times in ten, but another choice of orbitals often changes a share by 10 to 60% of itself, and typically moves a centre by 0.1 eV, or by 0.3 for an early metal's d and 0.7 for a metal's p."}, "notes": ["Our DFT code projects the states on free atoms' orbitals, made orthogonal by Löwdin's method, and our own script averages over energy, so counts and shares are approximate.", "A shell's centre is the mean energy of the middle 80% of its filled states, over all its element's atoms, and its marks are the means around their 10% and 90% points. Its count includes its share of the bonds, so a formally empty shell has one too.", "Energies are from the Fermi level, and states are counted down to −12 eV, or −17 for Zr 4d and Ti 3d. A shell may have gaps between its marks, so its centre is a mean and needn't be a level. Weight in a distant band can pull a mark far out, and the centre too.", "Densities of states are of both spins, and are converged to about 5%, except beside narrow peaks and in dips. Those at the Fermi level are averaged over about 0.1 eV, so beside a steep edge they take in its tail.", "The rest of the states lies in shells that aren't named, such as most elements' outer s, or in no orbital, as between the atoms. Most metals' empty p shells aren't projected on, so their neighbours' counts and shares take in part of that weight."], "values": {"filled_shells": {"Zr 4d": {"electrons_per_atom": 2.9, "centre_eV": -2.88, "lower_mark_eV": -5.3, "upper_mark_eV": -0.4}, "Ti 3d": {"electrons_per_atom": 2.7, "centre_eV": -2.39, "lower_mark_eV": -5.1, "upper_mark_eV": -0.3}, "Pd 4d": {"electrons_per_atom": 9.2, "centre_eV": -3.72, "lower_mark_eV": -5.3, "upper_mark_eV": -2.0}}, "states_at_the_fermi_level_per_eV_per_atom": 0.69, "mean_states_per_eV_per_atom_in_ranges_from_the_fermi_level": {"−1.5 to 0 eV": 0.51, "−0.3 to 0 eV": 0.52, "0 to 0.3 eV": 0.97, "0 to 1.5 eV": 1.01}, "shares_at_the_fermi_level_percent": {"Ti 3d": 38, "Zr 4d": 25, "Pd 4d": 22, "the rest": 16}, "states_at_the_fermi_level_per_eV_per_atom_of_its_element": {"Zr 4d": 1.03, "Ti 3d": 1.58, "Pd 4d": 0.22}}, "structure": {"cell": {"a": 3.992, "b": 12.23, "c": 7.871}, "sites": [["Zr", "4c", 0, 0.1786, 0.25], ["Ti", "4c", 0, 0.4784, 0.25], ["Pd", "4a", 0, 0, 0], ["Pd", "4c", 0, 0.8386, 0.25], ["Pd", "8f", 0, 0.3401, 0.5094]], "relaxed_in": "r²SCAN", "starting_structure": "a calculated one from the Alexandria database"}, "ground_state": {"method": "r²SCAN", "program": "our DFT code", "energy_above_hull_meV_per_atom": 94, "magnetic_order": "none"}, "notes_on_the_results": {"notes": ["Within 1.5 eV of the Fermi level the density of states, per eV and atom and averaged over about 0.1 eV, is highest (1.24) at +0.75 eV. Within 1.5 eV of the Fermi level it is lowest (0.45) at −0.80 eV."]}, "run_times": {"this_property": ["Our DFT code, r²SCAN single point with density of states (12 atoms, 405 k-points, 2,601-point k-mesh for the density of states): 91 s on 16 vCPUs (Intel Xeon)."]}}